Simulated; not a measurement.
{"formula": "Ca2GeSiN4", "space_group": "I-4", "property": "point defect", "of": {"defect": "O on N's site"}, "method": {"name": "HSE06 supercell at one k-point, with the atoms held where r²SCAN left them after a search in PBEsol, and corrected for its size", "program": "VASP 6.6.1, with our DFT code for the band gap and the permittivities, and pydefect 0.10.1 for the correction"}, "notes": ["Charges from +1 to −1 were calculated, in a supercell of 64 atoms whose images lie 10.3 Å apart. There, at one mean-value k-point, away from Γ, VASP relaxed eleven defect structures with PBEsol, and then, with r²SCAN, the best at each charge that the defect held. A relaxation stops, often at its first step in the second functional, once it is predicted to gain under 4 meV more in the first or 8 meV in the second, and that gain is counted. One that runs out of steps may have up to 50 meV left. The size correction (after Kumagai and Oba) uses a static permittivity of 11 to 21 by axis.", "Only the nearest neighbours are listed, so longer bonds may be left out.", "The remaining notes are on the crystal's structure and ground state.", "The gap in r²SCAN is typically 20 to 30% too narrow, by our tests."], "caution": "Some of these results are doubtful; see the notes after them.", "values": {"host_band_gap_eV": 5.01, "stable_charges": [1, -1], "transition_levels": [{"charges": "+1/-1", "above_valence_band_eV": 3.22, "below_conduction_band_eV": 1.79}]}, "structure": {"cell": {"a": 5.327, "c": 7.068}, "sites": [["Ca", "2a", 0, 0, 0], ["Ca", "2c", 0, 0.5, 0.25], ["Ge", "2b", 0, 0, 0.5], ["Si", "2d", 0, 0.5, 0.75], ["N", "8g", 0.1591, 0.2599, 0.6295]], "relaxed_in": "r²SCAN", "starting_structure": "a calculated one from the Open Quantum Materials Database"}, "ground_state": {"method": "r²SCAN", "program": "our DFT code", "energy_above_hull_meV_per_atom": 16, "magnetic_order": "none"}, "notes_on_the_results": {"notes": ["VASP then ran HSE06 on three of the defect's structures and on the perfect cell, with the atoms held. Those are the states that were stable in r²SCAN or might become so, and the hybrid hasn't tested any other charge. The valence-band top is the perfect cell's highest level, moved by r²SCAN's step from its k-point to the true top, and the gap of 5.0 eV is HSE06's by our DFT code.", "As the Fermi level rises through the gap, the defect's charge goes from +1 to −1. (+1/−1) lies 3.22 eV above the valence-band top and 1.79 eV below the conduction-band bottom. It takes more than one electron at once (negative U), and there the charge 0 lies 0.38 eV higher.", "Counting from the valence-band top, the study from r²SCAN's energies, in the same gap, has (+1/−1) at 3.18 eV.", "At a charge of +1, it has 1 Si at 1.76 Å, 1 Ge at 1.95 Å and 2 Ca at 2.43 to 2.51 Å, where N had 1 Si at 1.76 Å, 1 Ge at 1.86 Å and 2 Ca at 2.40 to 2.44 Å. At a charge of −1, it has 1 Si at 1.66 Å and 3 Ca at 2.19 to 2.61 Å, where N had 1 Si at 1.76 Å, 1 Ge at 1.86 Å and 2 Ca at 2.40 to 2.44 Å (of which 1 Ge is now 2.50 Å away), and lies 0.7 Å off the site.", "HSE06 often makes so wide a gap too narrow, by a few tenths of an eV or, in the widest, by over 2 eV, so levels may lie further from one edge or both than is given, and one just inside the true gap may be missed.", "The remaining notes are on the crystal's structure and ground state.", "The crystal lies 16 meV per atom above another structure of this formula, one from our own calculations in space group Pc."], "on_the_method": {"known_error": "Twenty donors' levels were 0.13 eV from measured ones on average, but the eight deeper than 0.1 eV were 0.3 off and the worst 1.2."}}, "run_times": {"this_property": ["Our DFT code, r²SCAN single point (8 atoms, 108 k-points): 5 s on 4 vCPUs (AMD EPYC).", "Our DFT code, HSE06 single point with band energies (8 atoms, 4×4×4 k-mesh, bands at 2 k-points): 15 s on 16 vCPUs (AMD EPYC).", "Our DFT code, r²SCAN single point with band energies (8 atoms, 6×6×6 k-mesh, bands at 4 k-points): 7 s on 4 vCPUs (AMD EPYC).", "Our DFT code, r²SCAN DFPT Γ-point phonons, permittivity and Born charges with their ground state (8 atoms, 108 k-points, further k-points of its own for the field's response): 13 s on 16 vCPUs (AMD EPYC).", "pydefect, finite-size charge corrections, 12 runs: 2 to 3 s each on 4 vCPUs, summing to 25 s.", "Its runs, timed or not, include those on the perfect crystal, and the semilocal search for the defect's structures."]}}